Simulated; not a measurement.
{"reaction": "In(hfac) → In + hfac", "what": "Loss of hfac from (hexafluoroacetylacetonato)indium as a radical, in the gas", "ligands": {"hfac": "hexafluoroacetylacetonato"}, "about": "Each species is calculated as one uncharged molecule in vacuum, in its lowest form found, whatever its form in a real solid, liquid or vapour. Molecules are chosen to fill series, and some have never been made.", "series": ["Loss of hfac from M(hfac) as a radical, in the gas", "Loss of X from InX as a radical, in the gas"], "method": {"program": "The DFT code, in Gaussian basis sets, with all electrons and scalar relativity (X2C).", "structures": "Shapes, conformers and spins were searched with the learned potential OrbMol-v2. The lowest few of each spin were then relaxed in PBE0-D3(BJ), which also gave the harmonic vibrations. That used x2c-TZVPPall on C and H, and the energies' basis on other atoms.", "energies": "Single points on those structures, each with a search for lower electronic states, in x2c-TZVPPall (quadruple zeta from K on) with added diffuse functions, and with no counterpoise correction. Open shells are unrestricted, and so is a singlet where that lowers it. Each species has the spin that is lowest in ωB97M-V, which is the main method. ωB97M(2) is a double hybrid.", "CCSD(T)": "On restricted Hartree–Fock orbitals, in x2c-TZVPPall, plus MP2's change on going to x2c-QZVPPall with added diffuse functions. Hf to Hg instead have cc-pwCVTZ-PP and cc-pwCVQZ-PP, with core potentials. The valence is correlated, with any shells just under it, and the rest is frozen. It isn't extrapolated to a complete basis.", "thermal_terms": "An ideal gas at 1 bar, of rigid rotors with PBE0-D3(BJ)'s unscaled harmonic vibrations. The entropy of modes under about 100 cm⁻¹ is damped by Grimme's formula. Only one conformer counts, so entropies and free energies of floppy molecules are rough. All the methods share these terms, and the spin–orbit shift.", "charges_and_bond_orders": "Intrinsic charges and spin populations come from the DFT code's own form of intrinsic atomic orbitals, and bond orders are Wiberg–Mayer indices in similar orbitals.", "spin_orbit_coupling": "Only degenerate radicals' first-order lowering is counted, from their PBE0 orbitals, or for a free atom from the DFT code's built-in PBE atom."}, "check_against_measurements": "This reaction counts as unchecked, as the check had too few cases like it. On 36 measured main-group bond enthalpies (nearly all to H, halogens or alkyls, and none of them to Ga or In), ωB97M-V is off by a mean of 10 kJ/mol (3.1%), and passes the marks that were set beforehand.", "check_of_the_search": "Of 139 random reactions that were searched again, with 2.5 times the effort and other random starts, 0 of 263 species and 2 of 32 saddles came out over 4 kJ/mol lower. The largest fall in a barrier was 41 kJ/mol (13%). The reaction enthalpies moved by a mean of 0.1 kJ/mol (0.04%). That leaves out 1 whose repeat hadn't ended.", "doubts": ["In has a degenerate ground state, whose spin–orbit lowering (about 19 kJ/mol to first order) is treated only roughly, and may be missed in part or wholly. Every method shares that error."], "products_less_reactants": {"enthalpy_at_298_K_kJ_per_mol": {"ωB97M-V": 409.0, "PBE0-D3(BJ)": 405.7, "r²SCAN-D4": 412.8, "ωB97M(2)": 415.1, "CCSD(T)": 409.2}, "agreement": "The 5 values agree on its sign. They span 9 kJ/mol, or 2% of ωB97M-V's.", "its_parts_kJ_per_mol": {"ωB97M-V electronic energy": 432.9, "spin–orbit shift": -18.9, "PBE0-D3(BJ) zero-point energy": -7.0, "heating to 298 K": 2.0}, "PBE0-D3(BJ)_entropy_at_298_K_J_per_mol_K": 143, "ωB97M-V_Gibbs_energy_at_1_bar_kJ_per_mol": {"298 K": 366, "500 K": 336, "700 K": 305}, "D3(BJ)_dispersion's_part_of_PBE0's_value_kJ_per_mol": 8.2}, "the_broken_bond_in_PBE0-D3(BJ)": {"ligand": "hfac", "binds": "by 2 of its 2 possible donor atoms", "distances_Å": {"In–O": [2.292, 2.293]}, "sum_of_those_bonds'_orders": 0.75, "ligand's_intrinsic_charge_e": -0.58, "ligand's_Bader_charge_e": -0.81, "electronic_energy_to_part_the_unrelaxed_fragments_kJ_per_mol": 458, "their_relaxation_afterwards_kJ_per_mol": {"the rest": 0, "the ligand": -30}}, "ceilings_on_the_rate": {"method": "A rough ceiling, as no path was searched: the equilibrium constant, times the rate at which the two products would rejoin if every collision of hard spheres 5 Å across did so, and at most kT/h. A barrier to rejoining, a change of spin or the need to line up makes the real rate lower, perhaps by powers of ten. It's the forward rate alone, in the high-pressure limit, so a small molecule at a reactor's pressure can be far slower, and a surface far faster. The rates aren't checked against measurements, and an error of 10 kJ/mol changes one 8-fold at 300 °C. The methods share their entropies, whose error can be tenfold too, and isn't in the spread.", "200 °C": {"log10_of_the_rate_per_s": {"ωB97M-V": -27.9, "PBE0-D3(BJ)": -27.5, "r²SCAN-D4": -28.3, "ωB97M(2)": -28.6, "CCSD(T)": -27.9}, "spread_across_methods_in_powers_of_ten": 1.0, "in_ωB97M-V": {"set_by": "the products' parting", "ΔH_kJ_per_mol": 409, "log10_of_the_prefactor_of_exp(−ΔH/RT)_per_s": 17.3}}, "300 °C": {"log10_of_the_rate_per_s": {"ωB97M-V": -20.0, "PBE0-D3(BJ)": -19.7, "r²SCAN-D4": -20.3, "ωB97M(2)": -20.6, "CCSD(T)": -20.0}, "spread_across_methods_in_powers_of_ten": 0.9, "in_ωB97M-V": {"set_by": "the products' parting", "ΔH_kJ_per_mol": 409, "log10_of_the_prefactor_of_exp(−ΔH/RT)_per_s": 17.3}}, "400 °C": {"log10_of_the_rate_per_s": {"ωB97M-V": -14.4, "PBE0-D3(BJ)": -14.2, "r²SCAN-D4": -14.7, "ωB97M(2)": -14.9, "CCSD(T)": -14.5}, "spread_across_methods_in_powers_of_ten": 0.7, "in_ωB97M-V": {"set_by": "the products' parting", "ΔH_kJ_per_mol": 409, "log10_of_the_prefactor_of_exp(−ΔH/RT)_per_s": 17.3}}}, "species": [{"species": "In(hfac)", "name": "(hexafluoroacetylacetonato)indium", "formula": "C5HF6InO2", "spin": "singlet", "spins_tried": ["singlet", "triplet"], "starts_relaxed": {"by the learned potential": 30, "by DFT, until clearly higher": 4}, "in_PBE0-D3(BJ)": {"bonds_to_the_centre": [{"ligand": "hfac", "count": 1, "binds": "by 2 of its 2 possible donor atoms", "distances_Å": {"In–O": [2.292, 2.293]}, "sum_of_those_bonds'_orders": 0.75, "ligand's_intrinsic_charge_e": -0.58}], "angles_degrees": {"O–In–O": [77]}, "centre's_charge_e": {"intrinsic": 0.58, "Bader": 0.81}, "dipole_moment_D": 2.22, "highest_filled_level_eV": -7.64, "orbital_gap_eV": 5.02, "zero_point_energy_kJ_per_mol": 174.1, "entropy_at_298_K_J_per_mol_K": 491, "strongest_harmonic_infrared_bands_[cm⁻¹,km/mol]": [[1196, 489], [1236, 496], [1279, 450], [1523, 252], [1707, 536]], "atoms_Å": "In 0.000 0.000 0.000; F 3.082 -3.316 -3.390; C 2.360 -2.198 -3.290; F 3.142 -1.175 -3.635; F 1.365 -2.276 -4.175; C 1.789 -1.972 -1.877; O 1.115 -0.925 -1.777; C 2.072 -2.920 -0.897; C 1.602 -2.807 0.410; C 1.976 -3.915 1.413; F 0.871 -4.485 1.894; F 2.729 -4.876 0.874; F 2.652 -3.393 2.437; O 0.895 -1.905 0.908; H 2.676 -3.772 -1.158"}}, {"species": "In", "name": "indium atom", "formula": "In", "spin": "doublet", "⟨S²⟩_in_ωB97M-V": 0.753, "spins_tried": ["doublet", "quartet"], "in_PBE0-D3(BJ)": {"centre's_intrinsic_spin_population": 1.0, "dipole_moment_D": 0.0, "highest_filled_level_eV": -3.6, "orbital_gap_eV": 1.68, "zero_point_energy_kJ_per_mol": 0.0, "entropy_at_298_K_J_per_mol_K": 174, "atoms_Å": "In 0.000 0.000 0.000"}}, {"species": "hfac", "name": "the neutral radical of the hexafluoroacetylacetonato ligand", "formula": "C5HF6O2", "smiles": "[O]C(=CC(=O)C(F)(F)F)C(F)(F)F", "spin": "doublet", "⟨S²⟩_in_ωB97M-V": 0.775}], "run_times": ["search over shapes, conformers and spins, with the learned potential OrbMol-v2, 2 runs (14 to 15 atoms): 67 to 69 s each on 4 vCPUs (AMD EPYC).", "PBE0-D3(BJ) relaxations and vibrations, in the DFT code, 2 runs (14 to 15 atoms): 222 to 619 s each on 8 vCPUs (AMD EPYC).", "single points in four functionals, with PBE0's charges and bond orders, in the DFT code, 2 runs (14 to 15 atoms): 73 to 183 s each on 8 vCPUs (AMD EPYC).", "PBE0-D3(BJ) relaxations and vibrations, in the DFT code (1 atoms): 20 s on 4 vCPUs (AMD EPYC).", "single points in four functionals, with PBE0's charges and bond orders, in the DFT code (1 atoms): 30 s on 4 vCPUs (AMD EPYC).", "PBE0 single points without and with spin–orbit coupling, in the DFT code, 2 runs (14 to 15 atoms): 21 to 154 s each on 8 vCPUs (AMD EPYC).", "CCSD(T) in a triple-zeta basis, and MP2 in a quadruple-zeta one, in the DFT code (15 atoms): 39 s on one H200.", "PBE0 single points without and with spin–orbit coupling, in the DFT code (1 atoms): 10 s on 4 vCPUs (AMD EPYC).", "CCSD(T) in a triple-zeta basis, and MP2 in a quadruple-zeta one, in the DFT code (1 atoms): 14 s on 4 vCPUs (AMD EPYC).", "CCSD(T) in a triple-zeta basis, and MP2 in a quadruple-zeta one, in the DFT code (14 atoms): 47 s on one H100.", "PBE0-D3(BJ) single points of the two unrelaxed fragments, in the DFT code (14 atoms): 22 s on 8 vCPUs (AMD EPYC)."]}